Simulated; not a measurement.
{"formula": "PtAgAu14", "space_group": "Amm2", "property": "Mössbauer parameters", "of": {"nucleus": "197Au"}, "method": {"name": "r²SCAN", "program": "dft", "known_error": "Those of linear gold(I) were 11 to 38% too small, and those of square-planar gold(III) up to 1.9 mm/s off, most of all where the measured one is near zero."}, "notes": ["Spin–orbit coupling is left out, which can move the gradients at and beside Pt and Au. In our tests it moved some heavy elements' by next to nothing, and Bi's in Bi₂Se₃ by over half.", "Where the asymmetry is near 1, the signs and Vzz's axis say little."], "caution": "Some of these results are doubtful; see the notes after them.", "values": {"sites": {"Au1": {"isomer_shift_mm_per_s": null, "quadrupole_splitting_mm_per_s": 0.08, "Vzz_1e21_V_per_m2": 0.68, "asymmetry": 0.54, "Vzz_axis": "along a"}, "Au2": {"isomer_shift_mm_per_s": null, "quadrupole_splitting_mm_per_s": 0.26, "Vzz_1e21_V_per_m2": 2.4, "asymmetry": 0.16, "Vzz_axis": "along a"}, "Au3": {"isomer_shift_mm_per_s": null, "quadrupole_splitting_mm_per_s": -0.35, "Vzz_1e21_V_per_m2": -3.27, "asymmetry": 0.18, "Vzz_axis": "along its bonds to Au and Pt"}, "Au4": {"isomer_shift_mm_per_s": null, "quadrupole_splitting_mm_per_s": 0.27, "Vzz_1e21_V_per_m2": 2.51, "asymmetry": 0.18, "Vzz_axis": "along its bonds to Ag and Au"}, "Au5": {"isomer_shift_mm_per_s": null, "quadrupole_splitting_mm_per_s": -0.95, "Vzz_1e21_V_per_m2": -8.41, "asymmetry": 0.64, "Vzz_axis": "towards a neighbouring Pt"}, "Au6": {"isomer_shift_mm_per_s": null, "quadrupole_splitting_mm_per_s": 0.13}, "Au7": {"isomer_shift_mm_per_s": null, "quadrupole_splitting_mm_per_s": -0.48, "Vzz_1e21_V_per_m2": -4.01, "asymmetry": 0.9, "Vzz_axis": "at 54° to its shortest bond (to Au)"}}}, "structure": {"cell": {"a": 9.575, "b": 5.831, "c": 9.955}, "sites": [["Pt", "2a", 0, 0, 0], ["Ag", "2a", 0, 0, 0.5006], ["Au", "2b", 0.5, 0, 0.3382], ["Au", "2b", 0.5, 0, 0.8386], ["Au", "4c", 0.2464, 0, 0.1688], ["Au", "4c", 0.2503, 0, 0.6689], ["Au", "4d", 0, 0.2486, 0.7499], ["Au", "4e", 0.5, 0.2495, 0.0883], ["Au", "8f", 0.247, 0.2492, 0.9199]], "relaxed_in": "r²SCAN", "starting_structure": "a calculated one from the Alexandria database"}, "ground_state": {"method": "r²SCAN", "program": "dft", "energy_above_hull_meV_per_atom": 11, "magnetic_order": "none"}, "notes_on_the_results": {"notes": ["The parameters are for atoms at rest. Velocities are for the γ ray of 77.3 keV. The splitting has the sign of eQVzz, for the ground level's tabulated quadrupole moment Q of +547 mb (Stone, IAEA, INDC(NDS)-0833, 2021). A site's number counts its element's sites in the structure's order.", "At Au1 the isomer shift comes out as −0.89 mm/s.", "At Au1, a coarser mesh of k-points changes the quadrupole splitting by 0.02 mm/s.", "At Au2 the isomer shift comes out as −0.71 mm/s.", "At Au2, a coarser mesh of k-points changes the quadrupole splitting by 0.05 mm/s.", "At Au3 the isomer shift comes out as −0.89 mm/s.", "At Au3, a coarser mesh of k-points changes the quadrupole splitting by 0.03 mm/s.", "At Au4 the isomer shift comes out as −0.88 mm/s.", "At Au4, a coarser mesh of k-points changes the quadrupole splitting by 0.04 mm/s.", "At Au5 the isomer shift comes out as −0.47 mm/s.", "At Au5, a coarser mesh of k-points changes the quadrupole splitting by 0.07 mm/s.", "At Au6 the isomer shift comes out as −0.87 mm/s.", "At Au6, a coarser mesh of k-points changes the quadrupole splitting by 0.05 mm/s.", "So its gradient, in 10²¹ V/m², isn't given as a value: Vzz = +1.16 along a and η = 0.76.", "At Au7 the isomer shift comes out as −0.66 mm/s.", "At Au7, a coarser mesh of k-points changes the quadrupole splitting by 0.05 mm/s.", "By Löwdin's projections in the DFT code, Au3's d orbitals hold 9.77 electrons, and dxy + dx²−y² − (dxz + dyz)/2 − dz² is +0.01, with z along the axis of Vzz; Au5's d orbitals hold 9.77 electrons, and dxy + dx²−y² − (dxz + dyz)/2 − dz² is +0.02, with z along the axis of Vzz; Au7's d orbitals hold 9.77 electrons, and dxy + dx²−y² − (dxz + dyz)/2 − dz² is 0.00, with z along the axis of Vzz. These counts move charge from anions to cations, so they compare only between sites with like neighbours, and to about 0.03 electron. A positive imbalance makes Vzz more positive, but uneven p orbitals, which aren't counted, often outweigh it.", "The isomer shift is against a source in Pt, from the density at the nucleus by a straight line that is fitted to the measured shifts of 12 sites. It misses those by nearly a fifth of their range, so the shift isn't given as a value."]}, "run_times": {"this_property": ["r²SCAN single point with electric field gradients (16 atoms, 847 k-points): 48 s on 16 vCPUs (Intel Xeon).", "r²SCAN single point with electric field gradients on a coarser k-mesh as a check (16 atoms, 336 k-points): 1.7 min on 4 vCPUs (Intel Xeon).", "r²SCAN single point (16 atoms, 864 k-points): 2.5 min on 16 vCPUs (Intel Xeon).", "Together these used 60 vCPU-minutes."]}}